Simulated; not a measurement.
{"formula": "GdNbO4", "space_group": "P2/c", "property": "lattice thermal conductivity", "of": {"temperature_K": 600}, "method": {"name": "the phonons' Boltzmann equation with three-phonon, four-phonon and isotope scattering but none by spins, and wave-like tunnelling between branches, on forces from r²SCAN", "program": "The DFT code, phono3py 4.13 and FourPhonon 1.3, with our own scripts for the force constants", "known_error": "In our test of r²SCAN near 300 K on 7 crystals with such strongly damped phonons, it was typically a factor of 1.4 from the measured value, and mostly too low. None of those was a metal or a magnet, or held hydrogen."}, "notes": ["The crystal is taken as perfectly ordered, and any mixing of its elements on one kind of site, as in a solid solution, would usually lower the conductivity, and greatly if their masses differ widely.", "The conductivity is a mean over directions, for the perfect lattice as it is at 0 K, whether or not that survives to this temperature.", "The force constants were fitted to the forces in 118 randomly displaced supercells, with Born charges found by perturbation theory with PBEsol, on the crystal as relaxed in that.", "The forces are those of the antiferromagnetic state that was calculated, at 0 K. Heat that the spins carry is left out, and so is their scattering of phonons. That scattering would lower the lattice's part, above all where the spins are disordered. In our test at 300 K, MnF₂, MnO and MnTe, and NiO and Fe₂O₃ with a U, came out at 0.7 to 1.4 times their measured conductivities, but Cr₂O₃ at 3.4 times.", "The strongest bonds set the cubic forces' share, which says little of a loosely held atom.", "The carriers' medians are weighted by the heat that each mode carries, and that of the free path needn't be the product of the other two. These medians follow whichever modes still carry the heat, so more scattering can raise them.", "Branches are counted from the lowest at each wavevector.", "The phonons' mesh has 729 wavevectors, and a listed mode's share of the heat is that of all its equivalent wavevectors together. The modes nearest Γ also stand for the longer waves that the mesh misses, so their shares, and those of the lowest frequencies, depend on the mesh.", "Tunnelling between branches is in the conductivity, and is left out of the shares of the heat and of the medians.", "An element's sites are numbered in the order in which the structure lists them.", "The heat capacity and the diffusivity too are the vibrations' alone.", "Wavevectors q are in the reciprocal axes of the conventional cell.", "The remaining notes are on the crystal's structure and ground state.", "In a wide-gap oxide of Ti, V, Nb, Ta, Mo or W, the gap in r²SCAN is typically 0 to 15% below the measured edge of absorption, by our tests.", "r²SCAN can choose the wrong magnetic order, or give one to a crystal that really has none."], "caution": "Some of these results are doubtful; see the notes after them.", "values": {"conductivity_W_per_m_K": 3.4, "conductivity_by_axis_W_per_m_K": {"a": 3.5, "b": 3.0, "c": 3.7}, "principal_conductivities_W_per_m_K": [3.0, 3.4, 4.0], "isotopically_pure_conductivity_W_per_m_K": 3.4, "conductivity_in_100_nm_grains_W_per_m_K": 2.8, "conductivity_by_axis_within_one_100_nm_grain_W_per_m_K": {"a": 2.8, "b": 2.5, "c": 3.1}, "frequency_below_which_heat_is_carried_in_100_nm_grains_cm-1": {"50%": 85, "90%": 435}, "percent_of_heat_by_the_lowest_three_branches_in_100_nm_grains": 63, "lattice_thermal_diffusivity_mm2_per_s": 1.1, "isochoric_heat_capacity_MJ_per_m3_K": 3.05, "heat_carriers": {"median_free_path_nm": 12, "median_speed_km_per_s": 3.0, "median_lifetime_ps": 3.6, "percent_of_heat_capacity_that_carries_half_the_heat": 1.0}, "frequency_below_which_heat_is_carried_cm-1": {"50%": 71, "90%": 379}, "percent_of_heat_by_frequency_cm-1": {"0 to 100": 67, "100 to 200": 16, "200 to 300": 4, "300 to 400": 4, "400 to 500": 2, "500 to 600": 1, "600 to 700": 3, "over 700": 3}, "percent_of_heat_by_branch": {"1": 17, "2": 28, "3": 25, "4": 2, "5": 2, "6": 3, "7 to 36": 22}, "modes_that_carry_the_most_heat": [{"branch": 3, "at": "q = (1/9, 0, 0)", "equivalent_wavevectors": 2, "frequency_cm-1": 48, "speed_km_per_s": 6.6, "lifetime_ps": 23, "percent_of_heat": 4.9}, {"branch": 3, "at": "q = (0, 0, 1/9)", "equivalent_wavevectors": 2, "frequency_cm-1": 44, "speed_km_per_s": 6.2, "lifetime_ps": 18, "percent_of_heat": 3.2}, {"branch": 2, "at": "q = (1/9, 1/9, 0)", "equivalent_wavevectors": 4, "frequency_cm-1": 33, "speed_km_per_s": 3.2, "lifetime_ps": 22, "percent_of_heat": 1.9}, {"branch": 3, "at": "q = (0, 1/9, 0)", "equivalent_wavevectors": 2, "frequency_cm-1": 36, "speed_km_per_s": 5.3, "lifetime_ps": 14, "percent_of_heat": 1.8}, {"branch": 2, "at": "q = (0, 1/9, 0)", "equivalent_wavevectors": 2, "frequency_cm-1": 23, "speed_km_per_s": 3.3, "lifetime_ps": 34, "percent_of_heat": 1.7}, {"branch": 3, "at": "q = (0, 1/9, 1/9)", "equivalent_wavevectors": 4, "frequency_cm-1": 56, "speed_km_per_s": 5.7, "lifetime_ps": 6.2, "percent_of_heat": 1.6}, {"branch": 3, "at": "q = (1/9, 1/9, 0)", "equivalent_wavevectors": 4, "frequency_cm-1": 58, "speed_km_per_s": 5.7, "lifetime_ps": 5.3, "percent_of_heat": 1.4}, {"branch": 2, "at": "q = (1/9, 0, −1/9)", "equivalent_wavevectors": 2, "frequency_cm-1": 33, "speed_km_per_s": 3.3, "lifetime_ps": 28, "percent_of_heat": 1.4}], "heat_capacity_weighted_anharmonic_linewidth_percent_of_frequency": 4.5, "cubic_forces_at_classical_thermal_displacements_percent_of_harmonic": 20, "four_phonon_percent_of_heat_carrying_phonons_scattering": 8, "tunnelling_percent_of_conductivity": 16}, "structure": {"cell": {"a": 5.154, "b": 5.495, "c": 5.363, "beta": 95.86}, "sites": [["Gd", "2e", 0, 0.2404, 0.25], ["Nb", "2f", 0.5, 0.6999, 0.25], ["O", "4g", 0.2555, 0.0836, 0.5995], ["O", "4g", 0.2668, 0.4397, 0.9811]], "relaxed_in": "r²SCAN", "starting_structure": "a calculated one from the Alexandria database"}, "ground_state": {"method": "r²SCAN", "program": "dft", "energy_above_hull_meV_per_atom": 0, "magnetic_order": "antiferromagnetic"}, "notes_on_the_results": {"notes": ["The direction of the lowest principal value lies along b.", "The conductivity would be 8% higher without four-phonon scattering, and unchanged in the relaxation-time approximation.", "Our own correction for the longest sound waves, which phono3py's mesh samples poorly, gives 11% of the conductivity.", "The grains' walls are taken to scatter every phonon. The conductivity in grains includes 0.54 W/(m K) of tunnelling, which was calculated again with the walls' scattering added to the modes' widths. The values by axis within one grain include tunnelling.", "Tunnelling isn't calculated again for the mean values without four-phonon scattering and with one isotope of each element, but is held at 0.54 W/(m K).", "By the fitted force constants, the lowest optical mode at Γ is 115 cm⁻¹, with 89% of its kinetic energy on Gd; and the lowest mode of the waves that double the cell, at q = (1/2, 0, 0), is 65 cm⁻¹, moving the atoms mostly along c, with 67% of its kinetic energy on Gd and 24% on O (14% on O1 and 11% on O2). A mode can be low because its atoms are heavy, so these shares needn't show which atom is held most loosely.", "At 600 K its phonons are strongly damped. Heat then also shifts their frequencies, which is left out, and can change the value by a third or more.", "A separate calculation of its harmonic spectrum, by frozen waves, found no imaginary mode at its own wavevectors."]}, "run_times": {"this_property": ["Drawing of randomly displaced supercells: 1 s on 4 vCPUs (AMD EPYC).", "r²SCAN single point, 96 runs (spin-polarised): from 9 s (48 atoms, 6 k-points) to 45 s (60 atoms, 9 k-points) on 16 vCPUs (AMD EPYC), summing to 36 min.", "r²SCAN single point, 26 runs (spin-polarised): from 29 s (36 atoms, 6 k-points) to 58 s (36 atoms, 2×2×2 k-mesh) on 4 vCPUs (AMD EPYC), summing to 18 min.", "PBEsol single point, 2 runs (12 atoms, spin-polarised): 27 s (72 k-points) and 53 s (280 k-points) on 4 vCPUs (AMD EPYC).", "PBEsol relaxation (12 atoms, 72 k-points, spin-polarised, 7 steps): 14 s on 16 vCPUs (AMD EPYC).", "PBEsol single point with band energies, 3 runs (12 atoms, 280 k-points, spin-polarised): from 18 s (bands at 29 k-points) to 29 s (bands at 148 k-points) on 16 vCPUs (AMD EPYC), summing to 65 s.", "PBEsol DFPT permittivity and Born charges with their ground state (12 atoms, 72 k-points, 288-point k-mesh for the field's response in a reduced basis, 8×8×8 k-mesh for the sum of the electric susceptibility, spin-polarised): 1.8 min on 16 vCPUs (AMD EPYC).", "phono3py and FourPhonon, phonon Boltzmann transport with three-phonon scattering and randomly sampled four-phonon processes, after a fit of force constants to given forces (12 atoms, 729 three-phonon q-points): 6.1 min on 16 vCPUs (AMD EPYC).", "Together these used 13 vCPU-hours."]}}